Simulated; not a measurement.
{"series": "8.34 guests per nm² at the asymmetric 52.2° boundary (3 -4 0)/(2 -11 10) (Σ75) of Cu (fcc)", "what_changes": "the guest", "about": "These values are gathered from the members' own records, and the series may have further members that aren't given here. A pair of members is compared in the methods that have both. The methods disagree on it if two put it in opposite orders, each by more than any stated margin, and it's otherwise too close to tell if one is within that margin. Signs are counted likewise. A percentage is null where the mean size is within the margin. Agreement between methods doesn't show that they're right.", "quantities": [{"quantity": "the added specific resistance at 300 K, in fΩ m²", "methods_and_checks": ["Plane-wave DFT, of one flat boundary in a small repeat, which r²SCAN relaxed from learned potentials' proposals. Clean, it has about 0.2 fΩ m² in r²SCAN. A resistance is from the Landauer transmission, and leaves out the perfect crystals' ballistic one. We found no usable measurement of what a known amount of an impurity adds to a boundary's resistance. On elemental metals' clean boundaries this method missed its lab check, as in earlier studies, since real polycrystals resisted up to several times as much. These energies haven't been compared with measurements."], "members": [{"member": "C", "note": "The host has changed its form, which the added resistance includes. With the guests taken out again, r²SCAN relaxes it to 0.24 eV a repeat above the clean form, where it has 0.205 fΩ m² against the clean form's 0.196. Fewer than two of the independent searches ended on a form that r²SCAN puts within 0.03 J/m² of this one, so a lower one may well exist. ", "r²SCAN": 0.38, "PBEsol": 0.368, "LAK": 0.393}, {"member": "Cl", "note": "The host has changed its form, which the added resistance includes. With the guests taken out again, r²SCAN relaxes it to 0.16 eV a repeat above the clean form, where it has 0.211 fΩ m² against the clean form's 0.196. ", "r²SCAN": 1.396, "PBEsol": 1.326, "LAK": 1.433}, {"member": "F", "note": "The host has changed its form, which the added resistance includes. With the guests taken out again, r²SCAN relaxes it to 0.53 eV a repeat above the clean form, where it has 0.213 fΩ m² against the clean form's 0.196. ", "r²SCAN": 0.982, "PBEsol": 0.933, "LAK": 1.001}, {"member": "H", "note": "Fewer than two of the independent searches ended on a form that r²SCAN puts within 0.03 J/m² of this one, so a lower one may well exist. ", "r²SCAN": 0.206, "PBEsol": 0.183, "LAK": 0.222}, {"member": "N", "note": "The host has changed its form, which the added resistance includes. With the guests taken out again, r²SCAN relaxes it to 2.22 eV a repeat above the clean form, where it has 0.252 fΩ m² against the clean form's 0.196. Fewer than two of the independent searches ended on a form that r²SCAN puts within 0.03 J/m² of this one, so a lower one may well exist. ", "r²SCAN": 0.876, "PBEsol": 0.842, "LAK": 0.905}, {"member": "O", "note": "Fewer than two of the independent searches ended on a form that r²SCAN puts within 0.03 J/m² of this one, so a lower one may well exist. ", "r²SCAN": 1.576, "PBEsol": 1.442, "LAK": 1.647}, {"member": "S", "note": "The host has changed its form, which the added resistance includes. With the guests taken out again, r²SCAN relaxes it to 0.57 eV a repeat above the clean form, where it has 0.225 fΩ m² against the clean form's 0.196. Fewer than two of the independent searches ended on a form that r²SCAN puts within 0.03 J/m² of this one, so a lower one may well exist. ", "r²SCAN": 1.341, "PBEsol": 1.157, "LAK": 1.507}], "agreement": {"margin": 0.003, "all methods": {"on_each_member's_sign": {"agree": 7, "disagree": 0}, "on_each_pair's_order": {"agree": 20, "disagree": 1}}, "PBEsol against r²SCAN": {"on_each_member's_sign": {"agree": 7, "disagree": 0}, "on_each_pair's_order": {"agree": 21, "disagree": 0}, "mean_difference": -0.0723, "mean_absolute_difference_as_percent_of_the_mean_size": 7.5, "mean_absolute_difference_in_changes_between_members_as_percent_of_their_mean_size": 11.7}, "LAK against r²SCAN": {"on_each_member's_sign": {"agree": 7, "disagree": 0}, "on_each_pair's_order": {"agree": 20, "disagree": 1}, "mean_difference": 0.0501, "mean_absolute_difference_as_percent_of_the_mean_size": 5.2, "mean_absolute_difference_in_changes_between_members_as_percent_of_their_mean_size": 8.9}}}, {"quantity": "the segregation energy from the bulk, in eV for each guest, which favours the boundary if negative", "methods_and_checks": ["Plane-wave DFT, of one flat boundary in a small repeat, which r²SCAN relaxed from learned potentials' proposals. Clean, it has about 0.2 fΩ m² in r²SCAN. A resistance is from the Landauer transmission, and leaves out the perfect crystals' ballistic one. We found no usable measurement of what a known amount of an impurity adds to a boundary's resistance. On elemental metals' clean boundaries this method missed its lab check, as in earlier studies, since real polycrystals resisted up to several times as much. These energies haven't been compared with measurements."], "members": [{"member": "C", "note": "The host has changed its form, which the added resistance includes. With the guests taken out again, r²SCAN relaxes it to 0.24 eV a repeat above the clean form, where it has 0.205 fΩ m² against the clean form's 0.196. Fewer than two of the independent searches ended on a form that r²SCAN puts within 0.03 J/m² of this one, so a lower one may well exist. ", "r²SCAN": -1.39, "PBEsol": -1.34, "RPBE": -1.27}, {"member": "Cl", "note": "The host has changed its form, which the added resistance includes. With the guests taken out again, r²SCAN relaxes it to 0.16 eV a repeat above the clean form, where it has 0.211 fΩ m² against the clean form's 0.196. ", "r²SCAN": -2.34, "PBEsol": -2.06, "RPBE": -2.07}, {"member": "F", "note": "The host has changed its form, which the added resistance includes. With the guests taken out again, r²SCAN relaxes it to 0.53 eV a repeat above the clean form, where it has 0.213 fΩ m² against the clean form's 0.196. ", "r²SCAN": -1.61, "PBEsol": -1.55, "RPBE": -1.39}, {"member": "H", "note": "Fewer than two of the independent searches ended on a form that r²SCAN puts within 0.03 J/m² of this one, so a lower one may well exist. ", "r²SCAN": -0.28, "PBEsol": -0.21, "RPBE": -0.23}, {"member": "N", "note": "The host has changed its form, which the added resistance includes. With the guests taken out again, r²SCAN relaxes it to 2.22 eV a repeat above the clean form, where it has 0.252 fΩ m² against the clean form's 0.196. Fewer than two of the independent searches ended on a form that r²SCAN puts within 0.03 J/m² of this one, so a lower one may well exist. ", "r²SCAN": -0.88, "PBEsol": -0.84, "RPBE": -0.87}, {"member": "O", "note": "Fewer than two of the independent searches ended on a form that r²SCAN puts within 0.03 J/m² of this one, so a lower one may well exist. ", "r²SCAN": -1.28, "PBEsol": -1.27, "RPBE": -1.09}, {"member": "S", "note": "The host has changed its form, which the added resistance includes. With the guests taken out again, r²SCAN relaxes it to 0.57 eV a repeat above the clean form, where it has 0.225 fΩ m² against the clean form's 0.196. Fewer than two of the independent searches ended on a form that r²SCAN puts within 0.03 J/m² of this one, so a lower one may well exist. ", "r²SCAN": -1.22, "PBEsol": -1.03, "RPBE": -1.02}], "agreement": {"margin": 0.1, "all methods": {"on_each_member's_sign": {"agree": 7, "disagree": 0}, "on_each_pair's_order": {"agree": 19, "disagree": 0, "too_close_to_tell": 2}}, "PBEsol against r²SCAN": {"on_each_member's_sign": {"agree": 7, "disagree": 0}, "on_each_pair's_order": {"agree": 19, "disagree": 0, "too_close_to_tell": 2}, "mean_difference": 0.1, "mean_absolute_difference_as_percent_of_the_mean_size": 7.8, "mean_absolute_difference_in_changes_between_members_as_percent_of_their_mean_size": 14.5}, "RPBE against r²SCAN": {"on_each_member's_sign": {"agree": 7, "disagree": 0}, "on_each_pair's_order": {"agree": 20, "disagree": 0, "too_close_to_tell": 1}, "mean_difference": 0.151, "mean_absolute_difference_as_percent_of_the_mean_size": 11.8, "mean_absolute_difference_in_changes_between_members_as_percent_of_their_mean_size": 15.4}}}]}